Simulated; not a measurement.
{"formula": "KY(SeO4)2", "space_group": "C2/m", "property": "phonon spectrum", "method": {"name": "harmonic phonons by finite displacements in r²SCAN", "program": "Our DFT code for the forces and phonopy 4.13 for the interpolation, with our own scripts for the force constants and sums", "known_error": "In our tests of r²SCAN, 11 of 136 crystals with a measured structure had an imaginary mode, and in 7 crystals whose lowest mode was at 20i to 73i cm⁻¹, VASP's lay within 9 cm⁻¹ of it."}, "notes": ["The force constants are from frozen waves at 6 distinct wavevectors, on a superlattice that is at least 10 Å across.", "The LO–TO splitting is from Born charges and ε∞ found by perturbation theory in our DFT code with r²SCAN.", "The optical frequencies at Γ are without the shift of the longitudinal modes.", "The zone's boundary is listed only where a wave doubles the cell.", "The dispersion's lines are in the reciprocal axes of the conventional cell, and run from Γ up to the wave that doubles the primitive cell. A point with * is interpolated, which is least sure for the lowest branches, and can make a real mode imaginary. At ζ = 0 the longitudinal modes have their shift for that direction.", "A negative frequency is an imaginary one.", "Wavevectors q are in the reciprocal axes of the conventional cell.", "The remaining notes are on the crystal's structure and ground state.", "The gap in r²SCAN is typically 20 to 30% too narrow, by our tests."], "caution": "Some of these results are doubtful; see the notes after them.", "values": {"has_imaginary_modes": true, "most_imaginary_frequency_cm-1": -29, "most_imaginary_at": "q = (1, 0, 1/2)", "highest_frequency_cm-1": 980, "optical_frequencies_at_gamma_cm-1": [36, 67, 71, 74, 78, 98, 115, 120, 124, 149, 188, 188, 207, 232, 279, 319, 322, 348, 367, 378, 393, 395, 404, 456, 479, 820, 831, 832, 847, 880, 898, 939, 976], "highest_longitudinal_frequency_at_gamma_cm-1": 979, "frequencies_at_zone_boundary_cm-1": {"q = (1, 0, 1/2)": [-29, 38, 53, 65, 69, 90, 92, 99, 100, 108, 131, 142, 147, 165, 193, 204, 211, 258, 319, 338, 349, 371, 389, 399, 408, 410, 462, 480, 825, 834, 858, 879, 880, 925, 944, 962], "q = (1/2, 1/2, 0)": [-9, 39, 52, 70, 72, 84, 95, 109, 118, 126, 127, 142, 146, 183, 190, 207, 213, 270, 314, 317, 358, 374, 386, 402, 412, 420, 456, 470, 830, 842, 842, 879, 883, 940, 950, 950], "q = (0, 0, 1/2)": [-3, 26, 35, 44, 55, 63, 83, 83, 110, 118, 118, 123, 154, 182, 189, 211, 230, 297, 322, 324, 348, 367, 380, 392, 396, 402, 478, 489, 821, 831, 832, 847, 896, 898, 977, 977], "q = (1, 0, 0)": [25, 26, 53, 60, 60, 70, 90, 100, 104, 116, 135, 141, 149, 162, 196, 205, 213, 258, 325, 330, 349, 372, 392, 396, 410, 411, 470, 472, 825, 834, 860, 878, 878, 929, 951, 956], "q = (1/2, 1/2, 1/2)": [29, 52, 56, 74, 77, 88, 98, 101, 119, 120, 126, 128, 152, 182, 189, 211, 213, 268, 312, 319, 359, 374, 385, 402, 403, 424, 463, 465, 830, 841, 847, 878, 879, 931, 952, 955]}, "dispersion_cm-1": {"(ζ, 0, 0)": {"ζ = 0": [0, 0, 0, 36, 67, 71, 77, 78, 100, 115, 120, 124, 150, 188, 207, 232, 232, 281, 322, 324, 348, 367, 393, 395, 404, 411, 456, 479, 820, 831, 847, 870, 898, 918, 952, 976], "ζ = 5/12*": [-20, 22, 35, 45, 61, 73, 81, 84, 100, 120, 126, 130, 152, 180, 190, 211, 247, 265, 322, 331, 348, 369, 393, 394, 409, 409, 457, 482, 822, 833, 851, 874, 886, 925, 951, 969], "ζ = 1/2*": [-19, 25, 42, 46, 60, 71, 85, 85, 100, 121, 128, 132, 154, 177, 181, 212, 243, 262, 322, 332, 348, 370, 393, 394, 409, 410, 458, 482, 822, 833, 852, 875, 884, 927, 951, 967], "ζ = 1": [25, 26, 53, 60, 60, 70, 90, 100, 104, 116, 135, 141, 149, 162, 196, 205, 213, 258, 325, 330, 349, 372, 392, 396, 410, 411, 470, 472, 825, 834, 860, 878, 878, 929, 951, 956]}, "(0, ζ, 0)": {"ζ = 0": [0, 0, 0, 52, 67, 71, 74, 78, 98, 115, 120, 133, 149, 188, 188, 232, 257, 279, 319, 322, 367, 378, 379, 393, 395, 408, 456, 479, 831, 832, 847, 880, 898, 917, 939, 976], "ζ = 1/2*": [13, 48, 61, 70, 80, 88, 99, 104, 116, 118, 140, 145, 147, 153, 197, 213, 237, 253, 315, 318, 355, 378, 379, 405, 411, 417, 461, 466, 831, 840, 849, 874, 889, 933, 945, 956], "ζ = 2/3*": [-22, 40, 61, 63, 85, 91, 98, 102, 119, 121, 131, 139, 147, 159, 192, 210, 234, 250, 317, 319, 352, 377, 384, 400, 410, 423, 466, 466, 828, 838, 855, 874, 884, 935, 949, 950], "ζ = 1": [25, 26, 53, 60, 60, 70, 90, 100, 104, 116, 135, 141, 149, 162, 196, 205, 213, 258, 325, 330, 349, 372, 392, 396, 410, 411, 470, 472, 825, 834, 860, 878, 878, 929, 951, 956]}, "(0, 0, ζ)": {"ζ = 0": [0, 0, 0, 36, 67, 71, 75, 78, 105, 115, 120, 124, 162, 188, 188, 207, 232, 294, 322, 323, 348, 367, 380, 393, 395, 404, 479, 488, 820, 831, 832, 847, 896, 898, 976, 979], "ζ = 1/4*": [17, 21, 27, 31, 57, 68, 81, 82, 107, 114, 120, 125, 158, 185, 189, 209, 231, 295, 322, 324, 348, 367, 380, 393, 395, 403, 479, 488, 821, 831, 832, 847, 896, 898, 976, 978], "ζ = 1/2": [-3, 26, 35, 44, 55, 63, 83, 83, 110, 118, 118, 123, 154, 182, 189, 211, 230, 297, 322, 324, 348, 367, 380, 392, 396, 402, 478, 489, 821, 831, 832, 847, 896, 898, 977, 977]}}, "density_of_states": {"bin_width_cm-1": 50, "percent_of_modes": [6, 14, 14, 6, 6, 3, 6, 10, 6, 6, 0, 0, 0, 0, 0, 0, 7, 7, 4, 4], "percent_imaginary": 0.4}, "mean_frequency_cm-1": null, "zero_point_energy_meV_per_atom": null, "vibrational_entropy_J_per_K_mol_atoms": null, "isochoric_heat_capacity_J_per_K_mol_atoms": null}, "structure": {"cell": {"a": 8.899, "b": 5.733, "c": 8.191, "beta": 93.12}, "sites": [["K", "2a", 0, 0, 0], ["Y", "2c", 0, 0, 0.5], ["Se", "4i", 0.3708, 0, 0.7247], ["O", "4i", 0.2439, 0, 0.5705], ["O", "4i", 0.3024, 0, 0.9029], ["O", "8j", 0.0232, 0.2661, 0.2984]], "relaxed_in": "r²SCAN", "starting_structure": "a calculated one from the Alexandria database"}, "ground_state": {"method": "r²SCAN", "program": "our DFT code", "energy_above_hull_meV_per_atom": 16, "magnetic_order": "none"}, "notes_on_the_results": {"notes": ["There are imaginary modes at 3 of the 6 wavevectors that were calculated. The lowest calculated mode is 29i cm⁻¹ at q = (1, 0, 1/2). It has 50% of its kinetic energy on O and 45% on K. K moves furthest. So the crystal would distort at 0 K, unless zero-point motion prevents it. Heat can make such a structure stable, which harmonic phonons can't show.", "The sums over the modes don't count as values, since they need every mode to be real. With every imaginary mode, which is 0.4% of all, taken as a real one of the same size, the sums over the zone give a mean frequency of 368 cm⁻¹, a zero-point energy of 68.4 meV per atom, and at 298 K an entropy of 25.4 and a heat capacity of 18.6 J/(K·mol of atoms). The lowest gap in the spectrum runs from 297 to 312 cm⁻¹.", "The remaining notes are on the crystal's structure and ground state.", "The crystal lies 16 meV per atom above another structure of this formula, one built by analogy with a form of KNdS₂O₈, in space group P-1."]}, "run_times": {"this_property": ["Our DFT code, r²SCAN single point, 27 runs (12 atoms, 64 k-points): 19 to 27 s each on 4 vCPUs (Intel Xeon), summing to 11 min.", "Our DFT code, r²SCAN single point, 74 runs (24 atoms, 32 k-points): 7 to 23 s each on 16 vCPUs, summing to 17 min.", "Our DFT code, r²SCAN DFPT permittivity and Born charges with their ground state (12 atoms, 48 k-points, further k-points of its own for the field's response): 13 s on 16 vCPUs (Intel Xeon).", "phonopy, phonon spectrum and thermal properties from given force constants (12 atoms): 3 s on 4 vCPUs (AMD EPYC).", "phonopy, phonon density of states from given force constants (12 atoms): 2 s on 4 vCPUs (AMD EPYC).", "phonopy, phonon dispersion from given force constants (12 atoms): 1 s on 4 vCPUs (AMD EPYC).", "Together these used 5.2 vCPU-hours."]}}